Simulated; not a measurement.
{"formula": "Rb4Ac3BiS8", "space_group": "R-3m", "property": "effective masses", "method": {"name": "r²SCAN+rVV10 without spin–orbit coupling or phonons, as the bare bands' conductivity masses, averaged over each edge's carriers at 300 K", "program": "The DFT code and BoltzTraP2 26.3.1", "known_error": "Without spin–orbit coupling, masses in compounds of Tl, Pb, Bi, Po or At can be far off, and in our tests on two lead chalcogenides were about four times the measured ones or more."}, "notes": ["A carrier's mass is the harmonic mean over directions.", "The distance to the next band is the least at one k-point, among the states within 0.1 eV of the edge.", "Spin–orbit coupling on its heavy atoms can change the masses markedly.", "The calculated cell is nearly 4 copies of a smaller one. That folds the bands, so the next band can be the same one, brought from another wavevector.", "The remaining notes are on the crystal's structure and ground state.", "Without spin–orbit coupling, the gap in r²SCAN+rVV10 of a compound of Pb, Bi or Po can be far wider than the real one, as it is in PbTe and Bi₂Te₃.", "With spin–orbit coupling a gap in r²SCAN+rVV10 is usually too narrow, so it needn't be nearer the real one than the gap without."], "values": {"electron_mass_mₑ": 0.63, "electron_masses_by_direction_mₑ": {"in the ab plane": 0.55, "along c": 0.89}, "electron_density_of_states_mass_mₑ": 0.76, "effective_density_of_conduction_states_at_300_K_per_cm3": 1.7e+19, "distance_to_the_next_conduction_band_eV": 0.0, "hole_mass_mₑ": 2.1, "hole_masses_by_direction_mₑ": {"in the ab plane": 1.4, "along c": 20}, "hole_density_of_states_mass_mₑ": 7.6, "effective_density_of_valence_states_at_300_K_per_cm3": 5.2e+20, "distance_to_the_next_valence_band_eV": 0.14}, "structure": {"cell": {"a": 8.722, "c": 22.906}, "sites": [["Rb", "3a", 0, 0, 0], ["Rb", "9e", 0.5, 0, 0], ["Bi", "3b", 0, 0, 0.5], ["Ac", "9d", 0.5, 0, 0.5], ["S", "6c", 0, 0, 0.2364], ["S", "18h", 0.1615, 0.8385, 0.5684]], "relaxed_in": "r²SCAN+rVV10", "starting_structure": "a calculated one from the Alexandria database"}, "ground_state": {"method": "r²SCAN+rVV10", "program": "dft", "energy_above_hull_meV_per_atom": 7, "magnetic_order": "none"}, "run_times": {"this_property": ["r²SCAN+rVV10 single point with band energies, 6 runs (16 atoms, 25 k-points): from 10 s (bands at 25 k-points) to 1.8 min (bands at 320 k-points) on 16 vCPUs, summing to 6.2 min.", "r²SCAN+rVV10 single point with band energies (16 atoms, 25 k-points, bands at 1 k-point): 45 s on 4 vCPUs (Intel Xeon).", "BoltzTraP2, band interpolation and Boltzmann transport (16 atoms, 13 bands, 405 irreducible k-points): 15 s on 4 vCPUs (AMD EPYC).", "Together these used 1.7 vCPU-hours."]}}